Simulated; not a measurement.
{"formula": "AlV4S8", "space_group": "F-43m", "property": "cell", "units": {"volume": "Å³ per atom", "a": "Å"}, "notes": ["A calculated cell leaves out zero-point and thermal expansion, unless its method names them.", "The starting structure is a calculated one from the Materials Project, with 13 atoms in the primitive cell.", "The ground states with a U are in PBE+U (U = 2.4 eV on V).", "Each ground state has the lowest of a few collinear magnetic orders, which needn't be the real crystal's.", "A method without structure_from relaxed the crystal itself. Its time sums all of its runs on this crystal, with any search of magnetic orders. A method with structure_from starts from that ground state, whose runs its time leaves out, and so does one with relaxed_again_from, which then relaxes the crystal by its own method. Runs on elements and free atoms, which many crystals share, are mostly left out too. Machines differ, so like runs' times can differ severalfold. K-points are counted before symmetry."], "notes_on_several_methods": [{"methods": ["AM05", "BLYP", "PBE", "PBEsol in VASP 6.6.1", "revPBE", "RPBE", "BEEF-vdW", "optB86b-vdW", "optB88-vdW", "PBE+D3", "rev-vdW-DF2", "revPBE+D3", "rVV10", "vdW-DF-cx", "vdW-DF2", "vdW-DF3-opt2", "OFR2", "r²SCAN", "r²SCAN+D3", "r²SCAN+D4", "r²SCAN+rVV10", "SCAN"], "note": "The ground state's runs didn't search the filling of the open d or f shell, so a state of lower energy, perhaps with a gap, may have been missed."}], "calculated": {"the local density approximation": [{"method": "LDA", "program": "our DFT code", "values": {"volume": 16.08, "a": 9.421}, "magnetic_order": "none", "vCPU_hours": 0.3, "longest_run": "Our DFT code, LDA single point (26 atoms, 108 k-points, spin-polarised, light settings): 65 s on 4 vCPUs (Intel Xeon)"}], "GGAs": [{"method": "AM05", "program": "VASP 6.6.1", "values": {"volume": 16.6, "a": 9.521}, "magnetic_order": "ferromagnetic, undecided"}, {"method": "BLYP", "program": "our DFT code", "values": {"volume": 18.86, "a": 9.934}, "magnetic_order": "ferromagnetic", "vCPU_hours": 0.95, "longest_run": "Our DFT code, BLYP single point (13 atoms, 5×5×5 k-mesh, spin-polarised, light settings): 55 s on 4 vCPUs (Intel Xeon)"}, {"method": "PBE", "program": "VASP 6.6.1", "values": {"volume": 17.47, "a": 9.686}, "magnetic_order": "ferrimagnetic", "notes_on_the_results": {"notes": ["Its ground state is ferrimagnetic by opposed spins, unequal in size or number, on sites that are all alike in the starting structure."]}}, {"method": "PBE", "program": "our DFT code", "values": {"volume": 17.64, "a": 9.717}, "magnetic_order": "ferromagnetic, undecided", "vCPU_hours": 1.5, "longest_run": "Our DFT code, PBE single point (26 atoms, 108 k-points, spin-polarised, light settings): 60 s on 16 vCPUs (Intel Xeon)"}, {"method": "PBEsol", "program": "our DFT code", "values": {"volume": 16.52, "a": 9.507}, "magnetic_order": "none", "vCPU_hours": 0.62, "longest_run": "Our DFT code, PBEsol relaxation (13 atoms, 6×6×6 k-mesh, spin-polarised, 6 steps): 54 s on 16 vCPUs (Intel Xeon)"}, {"method": "PBEsol", "program": "VASP 6.6.1", "values": {"volume": 16.54, "a": 9.511}, "magnetic_order": "ferromagnetic, undecided"}, {"method": "revPBE", "program": "our DFT code", "values": {"volume": 18.1, "a": 9.801}, "magnetic_order": "ferromagnetic", "vCPU_hours": 1.3, "longest_run": "Our DFT code, revPBE relaxation (13 atoms, 6×6×6 k-mesh, spin-polarised, 6 steps): 74 s on 16 vCPUs (Intel Xeon)"}, {"method": "RPBE", "program": "our DFT code", "values": {"volume": 18.28, "a": 9.833}, "magnetic_order": "ferromagnetic", "vCPU_hours": 0.84, "longest_run": "Our DFT code, RPBE single point (13 atoms, 5×5×5 k-mesh, spin-polarised, light settings): 48 s on 4 vCPUs (Intel Xeon)"}], "GGAs with dispersion forces": [{"method": "BEEF-vdW", "program": "VASP 6.6.1", "values": {"volume": 17.85, "a": 9.755}, "magnetic_order": "ferromagnetic"}, {"method": "optB86b-vdW", "program": "VASP 6.6.1", "values": {"volume": 17.0, "a": 9.598}, "magnetic_order": "ferrimagnetic, undecided", "notes_on_the_results": {"notes": ["Its ground state is ferrimagnetic by opposed spins, unequal in size or number, on sites that are all alike in the starting structure."]}}, {"method": "optB88-vdW", "program": "VASP 6.6.1", "values": {"volume": 17.59, "a": 9.706}, "magnetic_order": "ferromagnetic"}, {"method": "PBE+D3", "program": "our DFT code", "values": {"volume": 16.61, "a": 9.523}, "magnetic_order": "ferromagnetic", "vCPU_hours": 2.1, "longest_run": "Our DFT code, PBE+D3 single point with band energies (13 atoms, 432 k-points, bands at 542 k-points, spin-polarised): 72 s on 16 vCPUs (AMD EPYC)"}, {"method": "rev-vdW-DF2", "program": "VASP 6.6.1", "values": {"volume": 17.02, "a": 9.601}, "magnetic_order": "ferrimagnetic, undecided", "notes_on_the_results": {"notes": ["Its ground state is ferrimagnetic by opposed spins, unequal in size or number, on sites that are all alike in the starting structure."]}}, {"method": "revPBE+D3", "program": "our DFT code", "values": {"volume": 16.22, "a": 9.447}, "magnetic_order": "ferromagnetic", "vCPU_hours": 1.8, "longest_run": "Our DFT code, revPBE+D3 single point (13 atoms, 6×6×6 k-mesh, spin-polarised, light settings): 1.7 min on 4 vCPUs (Intel Xeon)"}, {"method": "rVV10", "program": "VASP 6.6.1", "values": {"volume": 17.61, "a": 9.71}, "magnetic_order": "ferromagnetic, undecided"}, {"method": "vdW-DF-cx", "program": "VASP 6.6.1", "values": {"volume": 16.69, "a": 9.539}, "magnetic_order": "ferromagnetic, undecided"}, {"method": "vdW-DF2", "program": "VASP 6.6.1", "values": {"volume": 19.06, "a": 9.97}, "magnetic_order": "ferromagnetic"}, {"method": "vdW-DF3-opt2", "program": "VASP 6.6.1", "values": {"volume": 16.87, "a": 9.574}, "magnetic_order": "ferromagnetic, undecided"}], "meta-GGAs": [{"method": "LAK", "program": "VASP 6.6.1", "values": {"volume": 18.87, "a": 9.937}, "magnetic_order": "ferromagnetic"}, {"method": "MS2", "program": "VASP 6.6.1", "values": {"volume": 18.16, "a": 9.811}, "magnetic_order": "ferromagnetic"}, {"method": "OFR2", "program": "VASP 6.6.1", "values": {"volume": 16.83, "a": 9.565}, "magnetic_order": "ferromagnetic, undecided"}, {"method": "r²SCAN", "program": "our DFT code", "values": {"volume": 17.56, "a": 9.701}, "magnetic_order": "ferromagnetic", "vCPU_hours": 0.93, "longest_run": "Our DFT code, r²SCAN relaxation (26 atoms, 96 k-points, spin-polarised, 10 steps): 71 s on 16 vCPUs (AMD EPYC)"}, {"method": "r²SCAN", "program": "VASP 6.6.1", "values": {"volume": 17.55, "a": 9.7}, "magnetic_order": "ferromagnetic"}, {"method": "r²SCAN+D3", "program": "our DFT code", "values": {"volume": 17.19, "a": 9.633}, "magnetic_order": "ferromagnetic", "vCPU_hours": 0.7, "longest_run": "Our DFT code, r²SCAN+D3 single point (13 atoms, 5×5×5 k-mesh, spin-polarised, light settings): 34 s on 4 vCPUs (AMD EPYC)"}, {"method": "r²SCAN+D4", "program": "our DFT code", "values": {"volume": 17.32, "a": 9.657}, "magnetic_order": "ferromagnetic", "vCPU_hours": 1.2, "longest_run": "Our DFT code, r²SCAN+D4 relaxation (26 atoms, 96 k-points, spin-polarised, 12 steps): 69 s on 16 vCPUs (AMD EPYC)"}, {"method": "r²SCAN+rVV10", "program": "our DFT code", "values": {"volume": 17.31, "a": 9.656}, "magnetic_order": "ferromagnetic", "vCPU_hours": 0.76, "longest_run": "Our DFT code, r²SCAN+rVV10 single point (26 atoms, 216 k-points, spin-polarised): 26 s on 16 vCPUs (AMD EPYC)"}, {"method": "SCAN", "program": "VASP 6.6.1", "values": {"volume": 17.44, "a": 9.679}, "magnetic_order": "ferromagnetic"}], "functionals with a Hubbard U": [{"method": "PBE+U", "program": "our DFT code", "values": {"volume": 18.92}, "magnetic_order": "ferromagnetic", "vCPU_hours": 4.5, "longest_run": "Our DFT code, PBE+U search for the lowest filling of the orbitals (13 atoms, 16 k-points, spin-polarised, light settings): 5.2 min on 4 vCPUs (Intel Xeon)"}], "hybrid functionals": [{"method": "B3LYP", "program": "our DFT code", "values": {"volume": 19.42, "a": 10.032}, "magnetic_order": "ferromagnetic", "vCPU_hours": 117, "longest_run": "Our DFT code, B3LYP relaxation (26 atoms, 32 k-points, spin-polarised, 19 steps): 2.4 h on 32 vCPUs (AMD EPYC)"}, {"method": "HSE06", "program": "our DFT code", "values": {"volume": 18.39, "a": 9.851}, "magnetic_order": "ferromagnetic", "vCPU_hours": 99, "longest_run": "Our DFT code, HSE06 relaxation (26 atoms, 32 k-points, spin-polarised, 18 steps): 2.3 h on 32 vCPUs (AMD EPYC)"}, {"method": "HSE06+D3", "program": "our DFT code", "values": {"volume": 17.26, "a": 9.646}, "magnetic_order": "ferromagnetic", "vCPU_hours": 128, "longest_run": "Our DFT code, HSE06+D3 relaxation (26 atoms, 32 k-points, spin-polarised, 10 steps): 3.0 h on 32 vCPUs (Intel Xeon)"}, {"method": "HSEsol", "program": "our DFT code", "values": {"volume": 17.59, "a": 9.707}, "magnetic_order": "ferromagnetic", "vCPU_hours": 117, "longest_run": "Our DFT code, HSEsol relaxation (26 atoms, 32 k-points, spin-polarised, 9 steps): 89 min on 32 vCPUs (Intel Xeon)"}, {"method": "PBE0", "program": "our DFT code", "values": {"volume": 18.4, "a": 9.855}, "magnetic_order": "ferromagnetic", "vCPU_hours": 140, "longest_run": "Our DFT code, PBE0 relaxation (26 atoms, 32 k-points, spin-polarised, 18 steps): 3.1 h on 32 vCPUs (Intel Xeon)"}, {"method": "r²SCAN0", "program": "our DFT code", "values": {"volume": 18.74}, "magnetic_order": "antiferromagnetic, undecided", "vCPU_hours": 162, "longest_run": "Our DFT code, r²SCAN0 relaxation (26 atoms, 32 k-points, spin-polarised, 19 steps): 3.1 h on 32 vCPUs (AMD EPYC)", "notes_on_the_results": {"notes": ["Its relaxed structure has space group Pmn2_1."]}}, {"method": "r²SCANh", "program": "our DFT code", "values": {"volume": 18.24, "a": 9.825}, "magnetic_order": "ferromagnetic", "vCPU_hours": 75, "longest_run": "Our DFT code, r²SCANh relaxation (26 atoms, 32 k-points, spin-polarised, 12 steps): 90 min on 32 vCPUs (AMD EPYC)"}]}, "without_a_value": [{"methods": ["r²SCAN in ABINIT"], "why": "It gave no result. It was stopped before it finished."}, {"methods": ["revTPSS in VASP", "r²SCAN-L in VASP"], "why": "It gave no result. The electrons settled in another state when the bands were calculated."}]}